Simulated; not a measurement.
{"formula": "TiTe3O8", "space_group": "Ia-3", "property": "phonon spectrum", "method": {"name": "harmonic phonons by finite displacements in r²SCAN", "program": "The DFT code for the forces and phonopy 4.13 for the interpolation, with our own scripts for the force constants and sums", "known_error": "In our tests of r²SCAN on insulators without moments, the highest optical frequency at Γ, without any longitudinal shift, was typically 1.3% from the measured one (91 crystals) and the entropy at 298 K 1.2% (62), with nine in ten within about 6 and 4%, but one soft polar mode was 30% too low."}, "notes": ["The force constants are from frozen waves at 3 distinct wavevectors, on a superlattice that is at least 19 Å across.", "The LO–TO splitting is from Born charges and ε∞ found by perturbation theory with r²SCAN.", "The sums over the modes are given whether or not the crystal survives to each temperature, and leave out anharmonicity and thermal expansion.", "An instability between the calculated wavevectors could be missed, as could a weak one to a uniform strain.", "The Debye temperature is that of a Debye spectrum with the same mean frequency, and can lie far from the usual one, which rests on the sound waves.", "The dispersion's lines are in the reciprocal axes of the conventional cell, and run from Γ up to the wave that doubles the primitive cell. A point with * is interpolated, which is least sure for the lowest branches, and can make a real mode imaginary. At ζ = 0 the longitudinal modes have their shift for that direction. Only the lowest and the highest modes are listed, and … stands for the rest.", "The values leave out spin–orbit coupling.", "The remaining notes are on the crystal's structure and ground state.", "In a wide-gap oxide of Ti, V, Nb, Ta, Mo or W, the gap in r²SCAN is typically 0 to 15% below the measured edge of absorption, by our tests."], "structure": {"cell": {"a": 11.061}, "sites": [["Ti", "8a", 0, 0, 0], ["Te", "24d", 0.2071, 0, 0.25], ["O", "16c", 0.1721, 0.1721, 0.1721], ["O", "48e", 0.061, 0.1334, 0.599]], "relaxed_in": "r²SCAN", "starting_structure": "a measured one from the Crystallography Open Database"}, "values": {"has_imaginary_modes": false, "highest_frequency_cm-1": 863, "optical_frequencies_at_gamma_cm-1": [40, 40, 40, 55, 55, 55, 84, 84, 84, 88, 88, 88, 96, 100, 100, 100, 114, 114, 120, 120, 120, 127, 131, 131, 131, 133, 133, 133, 153, 153, 153, 153, 153, 153, 156, 156, 194, 194, 194, 210, 210, 210, 213, 213, 213, 218, 221, 221, 228, 228, 228, 233, 257, 266, 266, 266, 274, 274, 274, 277, 277, 277, 279, 279, 279, 292, 292, 301, 301, 301, 305, 305, 305, 322, 336, 336, 338, 338, 338, 341, 341, 341, 358, 358, 361, 361, 374, 374, 374, 387, 387, 387, 398, 414, 414, 414, 423, 423, 423, 444, 470, 470, 470, 476, 484, 484, 484, 525, 525, 525, 529, 529, 529, 535, 535, 560, 560, 609, 609, 609, 657, 657, 657, 664, 664, 664, 725, 725, 725, 749, 749, 753, 753, 753, 754, 754, 755, 851, 862, 862, 862], "frequencies_at_zone_boundary_cm-1": {"H": [34, 34, 46, 46, 49, 59, 67, 67, 77, 77, 77, 84, 84, 84, 97, 102, 102, 102, 116, 116, 116, 117, 117, 117, 120, 120, 126, 141, 141, 141, 147, 147, 152, 152, 152, 155, 155, 155, 177, 177, 177, 182, 182, 182, 219, 219, 219, 224, 224, 224, 230, 230, 230, 236, 236, 243, 261, 261, 261, 278, 278, 291, 291, 291, 295, 295, 297, 297, 297, 299, 299, 299, 306, 306, 306, 309, 309, 317, 317, 317, 335, 335, 335, 336, 336, 336, 352, 352, 352, 377, 390, 390, 390, 424, 424, 424, 434, 434, 434, 446, 448, 448, 453, 453, 457, 457, 457, 467, 487, 487, 487, 499, 499, 499, 543, 543, 543, 559, 559, 559, 590, 645, 645, 645, 659, 659, 660, 660, 711, 711, 711, 745, 745, 745, 756, 756, 756, 782, 782, 782, 844, 862, 862, 862], "N": [42, 42, 45, 45, 56, 56, 60, 60, 67, 67, 79, 79, 85, 85, 98, 98, 105, 105, 109, 109, 116, 116, 122, 122, 127, 127, 129, 129, 134, 134, 141, 141, 154, 154, 159, 159, 171, 171, 177, 177, 185, 185, 198, 198, 201, 201, 215, 215, 221, 221, 225, 225, 243, 243, 250, 250, 260, 260, 266, 266, 272, 272, 281, 281, 284, 284, 290, 290, 296, 296, 298, 298, 307, 307, 319, 319, 323, 323, 329, 329, 333, 333, 342, 342, 349, 349, 355, 355, 368, 368, 387, 387, 399, 399, 412, 412, 418, 418, 430, 430, 440, 440, 451, 451, 469, 469, 474, 474, 478, 478, 511, 511, 525, 525, 546, 546, 548, 548, 554, 554, 620, 620, 646, 646, 659, 659, 662, 662, 714, 714, 730, 730, 748, 748, 751, 751, 753, 753, 779, 779, 859, 859, 861, 861]}, "dispersion_cm-1": {"(ζ, 0, 0)": {"ζ = 0": [0, 0, 0, 40, 40, 40, 55, 55, 77, 84, 84, 84, 88, 88, 88, 96, 100, 100, 101, 114, 114, 120, 120, 120, 127, 131, 131, 133, 133, 133, "…", 754, 754, 755, 804, 851, 862, 862, 862], "ζ = 1/2*": [32, 35, 37, 42, 51, 54, 61, 64, 74, 77, 81, 81, 82, 83, 95, "…", 794, 855, 858, 862, 863], "ζ = 1": [34, 34, 47, 47, 49, 59, 67, 67, 77, 77, 77, 84, 84, 84, 97, 102, 102, 102, 116, 116, 116, 117, 117, 117, 120, 120, 126, 141, 141, 141, 147, 147, "…", 745, 745, 745, 756, 756, 756, 782, 782, 782, 844, 862, 862, 862]}, "(ζ, ζ, 0)": {"ζ = 0": [0, 0, 0, 40, 40, 40, 55, 55, 77, 84, 84, 84, 88, 88, 88, 96, 100, 100, 101, 114, 114, 120, 120, 120, 127, 131, 131, 133, 133, 133, "…", 754, 754, 755, 804, 851, 862, 862, 862], "ζ = 1/4*": [28, 31, 38, 41, 47, 54, 55, 61, 72, 74, 83, 83, 84, 87, 91, "…", 796, 855, 861, 861, 862], "ζ = 1/2": [42, 42, 45, 45, 56, 56, 60, 60, 67, 67, 79, 79, 85, 85, 98, 98, 105, 105, 109, 109, 116, 116, 122, 122, 127, 127, 129, 129, 134, 134, "…", 751, 751, 753, 753, 779, 779, 859, 859, 861, 861]}, "(ζ, ζ, ζ)": {"ζ = 0": [0, 0, 0, 40, 40, 40, 55, 55, 77, 84, 84, 84, 88, 88, 88, 96, 100, 100, 101, 114, 114, 120, 120, 120, 127, 131, 131, 133, 133, 133, "…", 754, 754, 755, 804, 851, 862, 862, 862], "ζ = 1/2*": [40, 40, 40, 40, 61, 61, 61, 61, 77, 77, 77, 77, 86, 86, 86, 86, 109, 109, 109, 109, 118, 118, 118, 118, 130, 130, 130, 130, 132, 132, 132, 132, 160, 160, 160, 160, 179, 179, 179, 179, 184, 184, 184, 184, 210, 210, 210, 210, 227, 227, 227, 227, 239, 239, 239, 239, 265, 265, 265, 265, "…", 661, 661, 661, 661, 721, 721, 721, 721, 750, 750, 750, 750, 764, 764, 764, 764, 861, 861, 861, 861], "ζ = 1": [34, 34, 47, 47, 49, 59, 67, 67, 77, 77, 77, 84, 84, 84, 97, 102, 102, 102, 116, 116, 116, 117, 117, 117, 120, 120, 126, 141, 141, 141, 147, 147, "…", 745, 745, 745, 756, 756, 756, 782, 782, 782, 844, 862, 862, 862]}}, "density_of_states": {"bin_width_cm-1": 50, "percent_of_modes": [3, 8, 12, 8, 8, 11, 10, 5, 7, 6, 5, 2, 3, 3, 4, 4, 0, 3]}, "mean_frequency_cm-1": 347, "mean_frequency_by_element_cm-1": {"Ti": 297, "Te": 177, "O": 418}, "debye_temperature_of_the_mean_frequency_K": 666, "widest_gap_cm-1": 46, "branch_groups": [{"branches": 120, "range_cm-1": [0, 560], "kinetic_energy_percent": {"O": 61, "Te": 29}}, {"branches": 8, "range_cm-1": [590, 664], "kinetic_energy_percent": {"O": 91}}, {"branches": 12, "range_cm-1": [710, 804], "kinetic_energy_percent": {"O": 93}}, {"branches": 4, "range_cm-1": [844, 863], "kinetic_energy_percent": {"O": 95}}], "zero_point_energy_meV_per_atom": 64.6, "vibrational_free_energy_meV_per_atom": {"50 K": 64, "100 K": 62, "200 K": 51, "298 K": 33, "600 K": -60, "1000 K": -239}, "vibrational_entropy_J_per_K_mol_atoms": {"50 K": 2.1, "100 K": 6.2, "200 K": 14.6, "298 K": 21.5, "600 K": 36.5, "1000 K": 48.7}, "isochoric_heat_capacity_J_per_K_mol_atoms": {"50 K": 3.7, "100 K": 8.6, "200 K": 15.6, "298 K": 19.2, "600 K": 23.1, "1000 K": 24.2}, "isochoric_specific_heat_at_298_K_J_per_g_K": 0.413, "mean_on_site_force_constant_N_per_m": {"Ti": 293, "Te": 402, "O": 207}, "rms_displacement_along_one_axis_at_298_K_Å": {"Ti": 0.077, "Te": 0.089, "O": 0.104}, "rms_displacement_along_one_axis_at_0_K_Å": {"Ti": 0.04, "Te": 0.035, "O": 0.061}}, "ground_state": {"method": "r²SCAN", "program": "dft", "energy_above_hull_meV_per_atom": 0, "magnetic_order": "none"}, "notes_on_the_results": {"notes": ["The optical frequencies at Γ are without the shift of the longitudinal modes, which takes none above the highest.", "The zone's boundary is listed only where a wave doubles the cell. The softest mode there has 94% of its kinetic energy on Te. Te moves furthest."]}, "run_times": {"this_property": ["r²SCAN single point (48 atoms, 32 k-points): 50 s on 4 vCPUs (AMD EPYC).", "r²SCAN single point, 57 runs: from 29 s (48 atoms, 32 k-points) to 3.2 min (96 atoms, 16 k-points) on 16 vCPUs, summing to 65 min.", "r²SCAN DFPT permittivity and Born charges with their ground state (48 atoms, 3×3×3 k-mesh, further k-points of its own for the field's response): 40 s on 16 vCPUs (AMD EPYC).", "phonopy, phonon spectrum and thermal properties from given force constants (48 atoms): 10 s on 4 vCPUs (Intel Xeon).", "phonopy, phonon density of states from given force constants (48 atoms): 2 s on 4 vCPUs (Intel Xeon).", "phonopy, phonon dispersion from given force constants (48 atoms): 3 s on 4 vCPUs (Intel Xeon).", "Together these used 18 vCPU-hours."]}}